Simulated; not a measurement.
{"formula": "YIr2Al4", "space_group": "Pnma", "property": "electric field gradients and quadrupole couplings", "method": {"name": "r²SCAN", "program": "dft", "known_error": "These runs use's own PAW data, which differ from the ground state's."}, "notes": ["The gradients are for atoms at rest. Vzz is the tensor's principal value of largest size. A coupling is the size of eQVzz/h, for the isotope's tabulated quadrupole moment Q (Stone, IAEA, INDC(NDS)-0833, 2021). A site's number counts its element's sites in the structure's order.", "Spin–orbit coupling is left out, which can move the gradients at and beside Ir. In our tests it moved some heavy elements' by next to nothing, and Bi's in Bi₂Se₃ by over half."], "caution": "Some of these results are doubtful; see the notes after them.", "values": {"sites": {"Y": {"Vzz_1e21_V_per_m2": 5.62, "asymmetry": 0.14}, "Ir1": {"Vzz_1e21_V_per_m2": -9.76, "asymmetry": 0.82, "Vzz_axis": "along b", "isotope": "191Ir", "quadrupole_coupling_size_MHz": 192, "highest_NQR_line_MHz": 106}, "Ir2": {"Vzz_1e21_V_per_m2": 16.6, "asymmetry": 0.5, "Vzz_axis": "towards a neighbouring Al", "isotope": "191Ir", "quadrupole_coupling_size_MHz": 327, "highest_NQR_line_MHz": 170}, "Al1": {"Vzz_1e21_V_per_m2": -2.9, "asymmetry": 0.73, "isotope": "27Al", "quadrupole_coupling_size_MHz": 10.3, "highest_NQR_line_MHz": 2.84}, "Al2": {"Vzz_1e21_V_per_m2": 2.54, "asymmetry": 0.05, "isotope": "27Al", "quadrupole_coupling_size_MHz": 9.0, "highest_NQR_line_MHz": 2.7}, "Al3": {"Vzz_1e21_V_per_m2": 0.95, "asymmetry": 0.41, "isotope": "27Al", "quadrupole_coupling_size_MHz": 3.35, "highest_NQR_line_MHz": 0.975}, "Al4": {"Vzz_1e21_V_per_m2": 3.1, "asymmetry": 0.1, "isotope": "27Al", "quadrupole_coupling_size_MHz": 11.0, "highest_NQR_line_MHz": 3.28}}}, "structure": {"cell": {"a": 17.116, "b": 4.254, "c": 6.573}, "sites": [["Y", "4c", 0.1407, 0.25, 0.0251], ["Ir", "4c", 0.2141, 0.25, 0.5421], ["Ir", "4c", 0.4627, 0.25, 0.7443], ["Al", "4c", 0.0691, 0.25, 0.4927], ["Al", "4c", 0.3022, 0.25, 0.24], ["Al", "4c", 0.3146, 0.25, 0.8367], ["Al", "4c", 0.4679, 0.25, 0.3529]], "relaxed_in": "r²SCAN", "starting_structure": "a calculated one from the Alexandria database"}, "ground_state": {"method": "r²SCAN", "program": "dft", "energy_above_hull_meV_per_atom": 108, "magnetic_order": "none"}, "notes_on_the_results": {"notes": ["By Löwdin's projections in the DFT code, Ir1's d orbitals hold 8.25 electrons, and dxy + dx²−y² − (dxz + dyz)/2 − dz² is +0.05, with z along the axis of Vzz; Ir2's d orbitals hold 8.26 electrons, and dxy + dx²−y² − (dxz + dyz)/2 − dz² is −0.06, with z along the axis of Vzz. These counts move charge from anions to cations, so they compare only between sites with like neighbours, and to about 0.03 electron. A positive imbalance makes Vzz more positive, but uneven p orbitals, which aren't counted, often outweigh it.", "The gradient at Ir1 and Ir2 is less sure than the known error says.", "At Y, Al1, Al2, Al3 and Al4, a coarser mesh of k-points may change the gradient by up to a quarter, or by 0.04 × 10²¹ V/m² where it is small.", "Where the asymmetry is near 1, Vzz's sign and axis say little."]}, "run_times": {"this_property": ["r²SCAN single point with electric field gradients (28 atoms, 192 k-points): 2.0 min on 4 vCPUs (Intel Xeon).", "r²SCAN single point with electric field gradients on a coarser k-mesh as a check (28 atoms, 120 k-points): 1.7 min on 4 vCPUs (Intel Xeon).", "r²SCAN single point (28 atoms, 192 k-points): 28 s on 16 vCPUs (Intel Xeon).", "Together these used 22 vCPU-minutes."]}}